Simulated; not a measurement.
{"formula": "CoNiPd4", "space_group": "Cmmm", "property": "magnetocrystalline anisotropy and orbital moments", "method": {"name": "r²SCAN with spin–orbit coupling, in the projected form, by second variation, summed by tetrahedra", "program": "dft", "known_error": "On 20 ferromagnetic metals in our tests, given their measured structures and orders, it had the measured easy direction for 16 and the anisotropy constant within a factor of two for 10, but another order can reverse its sign. r²SCAN has no unique form for spins that can tilt. On 60 random magnets with small cells, in the DFT code but with smearing, older PAW data and coarser k-meshes, the spin–orbit part in its multicollinear form, which we trust less, differed from the projected form's by a median of 21%, and had the other sign for 6. In the projected form, second variation came within 10% of self-consistent runs for 56 of the 58 of those that had both."}, "notes": ["Spin–orbit coupling is added to the collinear state by second variation. In r²SCAN the spin moments within atomic spheres are Co 2.25, Ni 1.05, Pd1 0.28, Pd2 0.28 μB. The magnetic atoms are taken to be those of Co and Ni.", "The anisotropy field is 2K/M, the magnetic hardness is √(K/μ₀M²), and the bound on the energy product is for a coercivity as large as that field.", "The anisotropy is for 0 K, and includes the dipolar energy. We haven't tested the orbital moments against measurements.", "An element's sites are numbered as they come in the structure.", "The remaining notes are on the crystal's structure and ground state.", "r²SCAN puts the magnetic metals Cr, Fe and Co too low in energy beside many of their compounds, so one that has been made can seem unstable, most of all where that element is among its competing phases.", "r²SCAN can give a metal moments that are too large, or that the real one lacks, and can choose the wrong order."], "values": {"anisotropy_constant_MJ_per_m3": 0.37, "anisotropy_energy_meV_per_magnetic_atom": 0.096, "easy_axis": "b", "hard_axis": "c", "direction_is_clear_of_the_k_point_error": true, "anisotropy_field_T": 1.6, "magnetic_hardness_parameter": 1.15, "bound_on_the_energy_product_kJ_per_m3": 70, "spin_magnetisation_T": 0.59, "orbital_moments_μB": {"spins along b": {"Co": 0.091, "Ni": 0.071, "Pd1": 0.029, "Pd2": 0.031}, "spins along a": {"Co": 0.09, "Ni": 0.081, "Pd1": 0.027, "Pd2": 0.022}}}, "structure": {"cell": {"a": 3.845, "b": 11.148, "c": 3.853}, "sites": [["Co", "2a", 0, 0, 0], ["Ni", "2c", 0.5, 0, 0.5], ["Pd", "4i", 0, 0.3433, 0], ["Pd", "4j", 0, 0.1581, 0.5]], "relaxed_in": "r²SCAN", "starting_structure": "a guess, made by putting other elements into another crystal's structure, and relaxing or resizing it with learned potentials"}, "ground_state": {"method": "r²SCAN", "program": "dft", "energy_above_hull_meV_per_atom": 3, "magnetic_order": "ferromagnetic"}, "notes_on_the_results": {"notes": ["The easiest direction is b. Spins along a cost 0.096 meV per magnetic atom more, and along c, the hardest, 0.187. The barrier between the first two is K = 0.371 MJ/m³, to within about 0.100 from the k-points and how they are summed.", "In meV per magnetic atom, the energy along a less that along b is made of +0.162 from spin–orbit coupling in second variation with smearing, −0.052 from removing the smearing and −0.015 from the dipolar fields between the atoms (without a sample's shape). Half the change in each element's spin–orbit energy is Co −0.041, Ni +0.074, Pd +0.114. That splits what two elements cause together equally between them, and would add up to the first part if second order were exact.", "Orbital moments are means over a site's atoms, projected on orthogonalised (Löwdin) atomic orbitals, in second variation, and positive where parallel to the atom's spin.", "The dipolar part is summed over the spin density of the run without spin–orbit coupling. It leaves out each atom's field on itself, taking an atom to be all the points that lie nearest to it.", "In its projected form, r²SCAN sees the spin density only along the direction that is being tested, so a tilt of the spins away from that direction has no exchange field.", "By the DFT code's own check, the state without spin–orbit coupling may be unstable. No lower one was sought, and it could have another anisotropy.", "The finest k-mesh has 15,552 points. The directions' energies are summed on it by tetrahedra, which have no smearing but converge more slowly with the k-mesh. The density, the spin and orbital moments and the elements' shares have a Gaussian smearing of 0.1 eV. The PAW data and the cutoff, of 561 eV, are the defaults of the DFT code."]}, "run_times": {"this_property": ["r²SCAN single point (6 atoms, 576 k-points, spin-polarised): 33 s on 4 vCPUs (Intel Xeon).", "NumPy and SciPy, dipolar sum over the spin density: 3 s on 4 vCPUs (Intel Xeon).", "r²SCAN single point with force-theorem magnetic anisotropy, continued from the converged state, 2 runs (6 atoms, 576 k-points, spin-polarised): 3.3 min (4,608-point k-mesh for the non-self-consistent bands) and 7.9 min (15,552-point k-mesh for the non-self-consistent bands) on 4 vCPUs (Intel Xeon).", "Together these used 47 vCPU-minutes."]}}